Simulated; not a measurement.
{"formula": "SiC", "space_group": "P6_3mc", "property": "point defect", "of": {"defect": "Zr on Si's site", "site": ["Si", "2a", 0, 0, 0]}, "method": {"name": "r²SCAN supercell at one k-point, searched from several starting structures in PBEsol, corrected for its size, and set against HSE06's band edges, with the energies of the states that are stable or nearly so from a larger supercell of 184 atoms", "program": "VASP 6.6.1, with our DFT code for the band edges and the permittivity, and pydefect 0.10.1 for the correction", "known_error": "Twenty-nine levels of Ti to Cu, nearly all in tetrahedral semiconductors, were 0.2 eV from measured ones on average, but both in gaps of over 3.5 eV were 0.8 too high; formation energies were 0.5 eV off for Schottky and Frenkel pairs, nearly all in halides, and a like calculation of neutral oxygen vacancies was 0.8 eV off; those tests had no larger supercell and no 4d or 5d guest."}, "notes": ["Where Zr has a partly filled d or f shell, its levels are less sure, since r²SCAN misplaces such a shell.", "The remaining notes are on the crystal's structure and ground state.", "A crystal with this formula and space group has been made, but this one began from another, predicted structure, and needn't have the same arrangement of atoms.", "The gap in r²SCAN is typically 20 to 30% too narrow, by our tests."], "caution": "Some of these results are doubtful; see the notes after them.", "structure": {"cell": {"a": 3.078, "c": 10.076}, "sites": [["Si", "2a", 0, 0, 0], ["Si", "2b", "1/3", "2/3", 0.2501], ["C", "2a", 0, 0, 0.1874], ["C", "2b", "1/3", "2/3", 0.4381]], "relaxed_in": "r²SCAN", "starting_structure": "a calculated one from the Alexandria database"}, "values": {"host_band_gap_eV": 3.14, "stable_charges": [0], "transition_levels": [], "formation_energy_with_fermi_level_at_valence_band_top_eV": {"0": 3.26, "-1": 6.83}, "formation_energy_with_fermi_level_in_mid_gap_eV": 3.26, "growth_for_these_energies": {"favours_the_defect": "most", "chemical_potentials_from_elements_at_0_K_eV": {"Zr": -2.0, "Si": -0.6}, "in_equilibrium_with": ["solid ZrC from the Materials Project"]}}, "ground_state": {"method": "r²SCAN", "program": "our DFT code", "energy_above_hull_meV_per_atom": 0, "magnetic_order": "none"}, "notes_on_the_results": {"notes": ["Charges from +2 to −2 were calculated, in a supercell of 96 atoms whose images lie 10.1 Å apart. There, at one mean-value k-point, away from Γ, VASP relaxed 35 defect structures with PBEsol, and then, with r²SCAN, the best at each charge that the defect held. A relaxation stops, often at its first step in the second functional, once it is predicted to gain under 4 meV more in the first or 8 meV in the second, and that gain is counted. One that runs out of steps may have up to 50 meV left. The size correction (after Kumagai and Oba) uses a static permittivity of 9.8 to 10.4 by axis. Each of two sites of Si had its own search through the charges. The numbers here are for the site Si1, on which the defect costs least in r²SCAN, to within 0.1 eV, in mid-gap.", "Aligned by the mean electrostatic potential, HSE06's valence-band top lies 0.49 eV below r²SCAN's, and its conduction-band bottom 0.04 eV above r²SCAN's, whose gap is 2.61 eV with the supercell's settings. Unless it is said below, a deep level stays put while those edges move, so its depth changes by that edge's shift.", "With r²SCAN, VASP also relaxed the states that are stable or nearly so in a larger supercell, of 184 atoms whose images lie 13.0 Å apart, and corrected them likewise. That changed their energies by −0.06 eV at 0. The results include those changes, while the structures and any other state's energy are the first cell's. Counting from the valence-band top, the first cell alone gave no level in the gap.", "The defect is neutral at every Fermi level, with no level in the gap. No negative state was found to be stable in the gap (though the crossing (0/−1) lies only 0.43 eV inside the conduction band).", "At a charge of 0, it has 4 C at 2.10 to 2.13 Å, where Si had 4 C at 1.88 Å.", "The levels on the other site are only for information, and are from r²SCAN's energies in the first supercell, counted from HSE06's valence-band top. On Si2 it costs 0.26 eV more in mid-gap, and has no level in the gap.", "With the Fermi level at the valence-band top, the formation energy is 10.77 eV at a charge of −2. By these runs that charge is never stable, and in a larger cell the defect may not keep it.", "At a charge of −1, where it isn't stable, the last carriers may be the band's own, which only so small a cell holds near the defect. An electron that might trap itself beside it wasn't sought. Only the nearest neighbours are listed, so longer bonds may be left out. An element's sites are numbered in the order in which the structure lists them. HSE06 often makes so wide a gap too narrow, by a few tenths of an eV or, in the widest, by over 2 eV, so levels may lie further from one edge or both than is given, and one just inside the true gap may be missed. The edges' error also passes into the formation energies of charged states, and of those with a shallow or localised carrier.", "The functionals r²SCAN and HSE06 agree that this defect stays neutral, with no donor or acceptor level. These results aren't independent: the hybrid starts from r²SCAN's structures and spins and tries no other charge, and r²SCAN takes HSE06's band edges. The defect wasn't calculated in DD-RSH-CAM.", "Across a series of dopants on Si's site in this crystal, r²SCAN, HSE06 and DD-RSH-CAM agree on the trend of the levels that all three give as values. Among 8 dopants, 39 pairs of those levels have the same charges and lie at least 5% of the gap apart in some functional, and all three put 39 of these pairs in the same order. That leaves out any level that one of them doesn't settle, on which they may agree less. On whether a dopant can turn positive, negative, both or neither anywhere in the gap, they agree for 6 of the 8 whose stable charges all three give."]}, "run_times": {"this_property": ["Our DFT code, r²SCAN single point (8 atoms, 192 k-points): 10 s on 4 vCPUs (Intel Xeon).", "Our DFT code, HSE06 single point with band energies (8 atoms, 192 k-points, bands at 2 k-points): 10 s on 16 vCPUs (Intel Xeon).", "Our DFT code, r²SCAN single point with band energies (8 atoms, 300 k-points, bands at 4 k-points): 7 s on 4 vCPUs (Intel Xeon).", "Our DFT code, r²SCAN DFPT Γ-point phonons, permittivity and Born charges with their ground state (8 atoms, 192 k-points, further k-points of its own for the field's response): 13 s on 16 vCPUs (Intel Xeon).", "pydefect, finite-size charge corrections, 39 runs: 2 to 6 s each on 4 vCPUs (AMD EPYC), summing to 97 s.", "Its runs, timed or not, include those on the perfect crystal, and any on an element, but not those behind its hull of competing phases."]}}